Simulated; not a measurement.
{"formula": "BaLaCrTiO6", "space_group": "F-43m", "property": "piezoelectric response", "method": {"name": "r²SCAN+U (U = 1 eV on Cr and 1.4 eV on Ti), from the Berry phases and stresses of strained cells, the Born charges and the vibrations at Γ, at 0 K", "program": "dft", "known_error": "In our tests of r²SCAN on three crystals like wurtzite, d₃₃ was 2 to 20% from the measured one, and a soft crystal's coefficients, or those whose electrons' and atoms' parts largely cancel, can be much further off; none of those tests was on a magnet."}, "notes": ["The remaining notes are on the crystal's structure and ground state.", "In our tests on oxides, the gap in r²SCAN with a U missed measured ones by 0.5 eV on average, and was about as often too wide as too narrow.", "r²SCAN+U can choose the wrong magnetic order, or give one to a crystal that really has none."], "structure": {"cell": {"a": 7.877}, "sites": [["Ba", "4a", 0, 0, 0], ["La", "4b", 0.5, 0.5, 0.5], ["Cr", "4c", 0.25, 0.25, 0.25], ["Ti", "4d", 0.75, 0.75, 0.75], ["O", "24g", 0.5016, 0.25, 0.25]], "relaxed_in": "r²SCAN+U (U = 1 eV on Cr and 1.4 eV on Ti)", "starting_structure": "a calculated one from the Materials Project"}, "values": {"largest_longitudinal_e_C_per_m2": null, "largest_longitudinal_d_pC_per_N": null, "largest_shear_d_pC_per_N": null, "size_of_hydrostatic_d_pC_per_N": null, "largest_longitudinal_g_mV_m_per_N": null, "largest_thickness_coupling_k2_percent": null, "largest_shear_thickness_coupling_k2_percent": null, "largest_clamped_film_e31f_C_per_m2": null, "largest_harvesting_figure_GPa": null, "e_C_per_m2": null, "d_pC_per_N": null}, "ground_state": {"method": "r²SCAN+U", "program": "dft", "energy_above_hull_meV_per_atom": 37, "magnetic_order": "antiferromagnetic"}, "notes_on_the_results": {"notes": ["No reliable coefficients were found. A vibration at Γ is imaginary, at 135i cm⁻¹, so in r²SCAN+U the crystal would distort, unless zero-point motion or heat holds it. The response to a strain is given only at a minimum. That vibration's kinetic energy is 100% O. Moving the atoms along the vibration at 135i cm⁻¹ would lower the space group to I-4, R3 or Cm, or further, depending on how its components are combined."]}, "run_times": {"this_property": ["r²SCAN+U finite-difference Γ-point phonons with their ground state (20 atoms, 64 k-points, spin-polarised): 4.0 min on 16 vCPUs (Intel Xeon).", "r²SCAN+U single point with Berry-phase polarisation (20 atoms, 144 k-points, spin-polarised): 54 s on 4 vCPUs (Intel Xeon).", "r²SCAN+U single point with Berry-phase polarisation, 14 runs (20 atoms, 144 k-points, spin-polarised): 32 to 89 s each on 16 vCPUs, summing to 13 min.", "HSE06 single point (20 atoms, 36 k-points, spin-polarised): 31 s on 16 vCPUs (Intel Xeon).", "HSE06 DFPT permittivity and Born charges with their ground state (20 atoms, 36 k-points, further k-points of its own for the field's response, spin-polarised): 6.1 min on 32 vCPUs (Intel Xeon).", "Together these used 8.0 vCPU-hours."]}}